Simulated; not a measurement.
{"formula": "Gd3Ni", "space_group": "Pnma", "property": "magnetic moments under pressure", "method": {"name": "r²SCAN, from cells of slightly less and more volume with the shape and atoms relaxed, at 0 K", "program": "dft", "known_error": "In our tests of r²SCAN on three strongly magnetic metals, the net moment's fall with pressure was within 12% of the measured one in two of them, but three times too small in YFe₂, and in 29 crystals whose d ln m/d ln V was 1 or more, another meta-GGA found no magnetic order in half, and typically differed by a factor of two in the rest."}, "notes": ["The remaining notes are on the crystal's structure and ground state.", "A real form can lie above another if it is made at high pressure or temperature. DFT can also misrank two forms, as r²SCAN puts rutile above anatase, and hcp Co above bcc.", "r²SCAN can choose the wrong magnetic order in a metal."], "values": {"log_moment_slope_with_log_volume": 0.23, "hydrostatic_bulk_modulus_GPa": 45.2}, "structure": {"cell": {"a": 6.966, "b": 9.912, "c": 6.322}, "sites": [["Gd", "4c", 0.0455, 0.25, 0.159], ["Gd", "8d", 0.1752, 0.0692, 0.6736], ["Ni", "4c", 0.3836, 0.25, 0.9297]], "relaxed_in": "r²SCAN", "starting_structure": "a measured one from the Crystallography Open Database"}, "ground_state": {"method": "r²SCAN", "program": "dft", "energy_above_hull_meV_per_atom": 6, "magnetic_order": "ferromagnetic"}, "notes_on_the_results": {"notes": ["With 2% less and more volume (steps of 0.02 in ln V), and the shape and atoms relaxed, in the same magnetic order, the pressure changes by +0.92 and −0.88 GPa, which is a bulk modulus of 45.2 GPa. Each 1% of volume changes a by 0.33%, b by 0.38% and c by 0.29%.", "The integral of the spin density's size, which is 6.00 μB per atom, changes by −0.50% when squeezed and by +0.40% when stretched, so d ln m/d ln V is 0.23. The net moment changes by −0.093 and +0.067 μB per formula unit.", "The remaining notes are on the crystal's structure and ground state.", "The crystal lies 6 meV per atom above another structure of this formula, one from our own calculations in space group Cmcm."]}, "run_times": {"this_property": ["r²SCAN relaxation in a fixed cell, 6 runs (16 atoms, 216 k-points, spin-polarised): from 79 s (2 steps) to 4.9 min (3 steps) on 16 vCPUs, summing to 16 min."]}}